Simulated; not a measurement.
{"formula": "PbGa2Cl6", "space_group": "C2/c", "property": "Bader charges", "method": {"name": "r²SCAN+rVV10, with Bader's analysis of the density", "program": "our DFT code", "known_error": "In our tests on over 100 crystals, our DFT code's and VASP's mean charges of an element differed by 0.01 e in the median, and by about 0.3 e at most, in perchlorates, where our DFT code's match a calculation with all the electrons."}, "notes": ["Sites are numbered by element in the order of the structure's list, and are given only where an element's atoms differ by 0.05 e or more.", "A Bader charge is not an oxidation state: in a salt it's usually smaller, and in an alloy it also counts how the atoms share the space.", "Our own script averages the atoms' charges, and gives any maximum of the density on a bond between two like atoms of a non-metal or metalloid to those atoms.", "The values leave out spin–orbit coupling.", "The remaining notes are on the crystal's structure and ground state.", "Without spin–orbit coupling, the gap in r²SCAN+rVV10 of a halide of Tl or Pb is typically about 10% too narrow."], "values": {"mean_charges_e": {"Pb": 1.28, "Ga": 1.13, "Cl": -0.59}, "charges_of_unlike_sites_e": {"Cl1": -0.65, "Cl2": -0.54, "Cl3": -0.57}, "mean_basin_volumes_Å3": {"Pb": 25.7, "Ga": 15.4, "Cl": 32.8}}, "structure": {"cell": {"a": 13.679, "b": 12.009, "c": 6.421, "beta": 99.31}, "sites": [["Pb", "4e", 0, 0.0904, 0.25], ["Ga", "8f", 0.089, 0.4293, 0.2609], ["Cl", "8f", 0.1183, 0.0747, 0.6566], ["Cl", "8f", 0.164, 0.4245, 0.6121], ["Cl", "8f", 0.1469, 0.2851, 0.1205]], "relaxed_in": "r²SCAN+rVV10", "starting_structure": "a calculated one from the Alexandria database"}, "ground_state": {"method": "r²SCAN+rVV10", "program": "our DFT code", "energy_above_hull_meV_per_atom": 87, "magnetic_order": "none"}, "notes_on_the_results": {"notes": ["The basins leave out 3% of the cell, where the density is under 0.001 electrons per bohr³."]}, "run_times": {"this_property": ["Our DFT code, r²SCAN+rVV10 single point with Bader charges (18 atoms, 75 k-points): 9 s on 16 vCPUs (AMD EPYC)."]}}